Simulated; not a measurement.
{"formula": "ScHf3S6", "space_group": "C2/m", "property": "surface energy and work function", "of": {"face": "(1 0 -1)", "termination": "ScHf3S6, with ScHf3S6 at 2.56 Å beneath it as cut"}, "method": {"name": "r²SCAN on a slab", "program": "dft", "known_error": "In our r²SCAN tests, work functions were 0.2 eV too low on average and up to 0.7 (37 faces of 16 crystals), and five elements' mean surface energies within 21% of measurement; compounds' are untested."}, "notes": ["The surface stress is rough: in our test on one face of a metal, it went from 0.8 to 1.9 N/m with the mesh and the thickness.", "The cut breaks 7.7 Hf–S (2.56 to 2.59 Å) and 2.6 Sc–S (2.57 Å) bonds per nm², for the two new faces together.", "The slab is bare and stoichiometric. A learned potential (PET-OMat) chose its cut and starting positions, from which r²SCAN relaxed it. A reconstruction may have been missed, and no other thickness was tried.", "The values leave out spin–orbit coupling."], "structure": {"cell": {"a": 6.294, "b": 10.787, "c": 6.261, "beta": 109.59}, "sites": [["Sc", "2a", 0, 0, 0], ["Hf", "2d", 0, 0.5, 0.5], ["Hf", "4g", 0, 0.328, 0], ["S", "4i", 0.2533, 0, 0.7522], ["S", "8j", 0.2474, 0.3322, 0.7434]], "relaxed_in": "r²SCAN", "starting_structure": "a calculated one, made by putting other elements into a structure from the Materials Project or the Crystallography Open Database and relaxing it with the learned potential PET-OMat", "slab": {"atoms": 50, "thickness_A": 12.8, "surface_cell": {"a": 7.24, "b": 10.79, "gamma": 90.0}}}, "values": {"surface_energy_J_per_m2": 0.59, "work_function_eV": 3.9, "tensile_surface_stress_averaged_over_directions_N_per_m": 1.4, "outer_atoms_move_out_from_slab_middle_A": {"S": {"least": -0.01, "greatest": 0.35}, "Sc": -0.14, "Hf": -0.24}}, "ground_state": {"method": "r²SCAN", "program": "dft", "energy_above_hull_meV_per_atom": 16, "magnetic_order": "none"}, "run_times": {"this_property": ["The learned potential PET-OMat, first guess at the structure, which DFT may not use (10 atoms): 12 s on 4 vCPUs (AMD EPYC).", "The learned potential PET-OMat, screening and relaxations of candidate slabs, 3 runs (at most 112 atoms): from 34 s (1 face) to 4.9 min (17 faces) on 16 vCPUs (AMD EPYC), summing to 6.6 min.", "r²SCAN relaxation in a fixed cell, 4 runs (cell with vacuum): from 40 s (30 atoms, 36 k-points, 7 steps) to 2.7 min (60 atoms, 24 k-points, 6 steps) on 16 vCPUs, summing to 6.4 min.", "r²SCAN single point, 8 runs: from 12 s (10 atoms, 891 k-points) to 2.3 min (50 atoms, 42 k-points, cell with vacuum) on 16 vCPUs, summing to 9.4 min.", "Together these used 6.0 vCPU-hours.", "These runs were for 4 cuts of its faces together."]}}